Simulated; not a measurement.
{"series": "Permittivity and gap: a (hkl) superlattice of rutile TiO₂ and ZrO₂, with 5 and 1 planes of cations in turn, stress-free", "what_changes": "the layers' plane", "about": "These values are gathered from the members' own records, and the series may have further members that aren't given here. A pair of members is compared in the methods that have both. The methods disagree on it if two put it in opposite orders, each by more than any stated margin, and it's otherwise too close to tell if one is within that margin. Signs are counted likewise. A percentage is null where the mean size is within the margin. Agreement between methods doesn't show that they're right.", "quantities": [{"quantity": "1000 over the static permittivity normal to the layers", "methods_and_checks": ["DFT in VASP at 0 K, in small ordered cells, from structures that the learned potential PET-MAD proposed. Each functional has its own relaxations. A ferroelectric cell's permittivity is that of one frozen domain. So a dopant or strain that makes it more polar can lower it here, and yet raise it at room temperature, by bringing the Curie point nearer. No such permittivity has a check against measurements. Of the checks against measurements that bear on such cells, r²SCAN+rVV10 passed 1 and missed 2, as the members' records say. None was of a superlattice. Undoped rutile TiO₂ is much too soft here. Its permittivity in r²SCAN+rVV10 is about 270 along a and 440 along c, against a measured 90 and 167 at room temperature, and 115 and 251 at 4 K (Samara and Peercy). So it probably turns polar too readily with strain or dopants. In PBEsol even the stress-free crystal distorts, by its vibration at (½, ½, ¼), which the real one doesn't."], "members": [{"note": "Its own record lists a doubt.", "r²SCAN+rVV10": 1.7, "PBEsol": 0.8, "LDA": 2.7}, {"note": "By formal charges, its ions' shifts give a polarisation in µC/cm² of 11.9 in r²SCAN+rVV10, 19.8 in PBEsol and 3 in the LDA. Its own record lists a doubt.", "r²SCAN+rVV10": 8.5, "PBEsol": 9.8, "LDA": 8.1}]}, {"quantity": "1000 over the mean static permittivity", "methods_and_checks": ["DFT in VASP at 0 K, in small ordered cells, from structures that the learned potential PET-MAD proposed. Each functional has its own relaxations. A ferroelectric cell's permittivity is that of one frozen domain. So a dopant or strain that makes it more polar can lower it here, and yet raise it at room temperature, by bringing the Curie point nearer. No such permittivity has a check against measurements. Of the checks against measurements that bear on such cells, r²SCAN+rVV10 passed 1 and missed 2, as the members' records say. None was of a superlattice. Undoped rutile TiO₂ is much too soft here. Its permittivity in r²SCAN+rVV10 is about 270 along a and 440 along c, against a measured 90 and 167 at room temperature, and 115 and 251 at 4 K (Samara and Peercy). So it probably turns polar too readily with strain or dopants. In PBEsol even the stress-free crystal distorts, by its vibration at (½, ½, ¼), which the real one doesn't."], "members": [{"note": "Its own record lists a doubt.", "r²SCAN+rVV10": 3.7, "PBEsol": 2.1, "LDA": 5.0}, {"note": "By formal charges, its ions' shifts give a polarisation in µC/cm² of 11.9 in r²SCAN+rVV10, 19.8 in PBEsol and 3 in the LDA. Its own record lists a doubt.", "r²SCAN+rVV10": 5.1, "PBEsol": 8.8, "LDA": 0.5}]}, {"quantity": "the permittivity between fields of ±1 MV/cm normal to the layers", "methods_and_checks": ["DFT in VASP at 0 K, in small ordered cells, from structures that the learned potential PET-MAD proposed. Each functional has its own relaxations. Of the checks against measurements that bear on such cells, r²SCAN+rVV10 passed none and missed 1, as the members' records say. None was of a superlattice."], "members": [{"note": "Its own record lists a doubt.", "r²SCAN+rVV10": 252.0, "PBEsol": 282.0, "LDA": 237.0}, {"note": "Its own record lists a doubt.", "r²SCAN+rVV10": 120.0, "PBEsol": 101.0, "LDA": 121.0}]}, {"quantity": "the gap, in eV", "methods_and_checks": ["DFT in VASP at 0 K, in small ordered cells, from structures that the learned potential PET-MAD proposed. Each functional has its own relaxations, but for the hybrids and any G₀W₀, which are on the r²SCAN+rVV10 structures. Of the checks against measurements that bear on such cells, HSE06 passed 1 and missed none, as the members' records say. None was of a superlattice."], "members": [{"note": "Its own record lists a doubt.", "r²SCAN+rVV10": 2.4, "PBEsol": 2.06, "LDA": 1.98, "HSE06": 3.59, "dielectric-dependent hybrid": 3.3}, {"note": "Its own record lists a doubt.", "r²SCAN+rVV10": 2.37, "PBEsol": 2.06, "LDA": 1.93, "HSE06": 3.55, "dielectric-dependent hybrid": 3.23}]}]}